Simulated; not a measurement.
{"formula": "Ba2ScMoO6", "space_group": "I4/mmm", "property": "effective masses", "method": {"name": "r²SCAN+U without spin–orbit coupling or phonons, as the bare bands' conductivity masses, averaged over each edge's carriers at 300 K", "program": "The DFT code and BoltzTraP2 26.3.1"}, "notes": ["A carrier's mass is the harmonic mean over directions.", "The distance to the next band is the least at one k-point, among the states within 0.1 eV of the edge.", "The masses are averaged over magnetic domains.", "The moments are held in their order, which a real crystal may have lost at 300 K. Another order, even of nearly the same energy, can halve or double a heavy mass.", "The magnetic cell is 4 times as large as the crystal's primitive cell. That folds the bands, so the next band can be the same one, brought from another wavevector.", "These masses can depend strongly on the U, and with the same U two codes differed by a quarter in one of our tests. Real carriers in such a crystal may hop as small polarons, which are left out.", "The remaining notes are on the crystal's structure and ground state.", "The gap in r²SCAN+U may be too narrow, but a U on Mo or W can also open a gap in a crystal that is really a metal.", "r²SCAN+U can choose the wrong magnetic order, or give one to a crystal that really has none.", "A U can give moments to a compound with one d electron that really has none, as it does the metal SrVO₃, and VO₂, whose ions really pair.", "With a U, an order of the d orbitals can distort a crystal far more than it really does."], "caution": "Some of these results are doubtful; see the notes after them.", "values": {"electron_mass_mₑ": 1.3, "electron_masses_by_direction_mₑ": {"in the ab plane": 1.7, "along c": 0.9}, "electron_density_of_states_mass_mₑ": 2.6, "effective_density_of_conduction_states_at_300_K_per_cm3": 1e+20, "distance_to_the_next_conduction_band_of_its_spin_eV": 0.03, "hole_mass_mₑ": 5.7, "hole_masses_by_direction_mₑ": {"in the ab plane": 4.0, "along c": 38}, "hole_density_of_states_mass_mₑ": 8.0, "effective_density_of_valence_states_at_300_K_per_cm3": 5.7e+20, "distance_to_the_next_valence_band_of_its_spin_eV": 0.18}, "structure": {"cell": {"a": 5.835, "c": 8.093}, "sites": [["Ba", "4d", 0, 0.5, 0.25], ["Sc", "2a", 0, 0, 0], ["Mo", "2b", 0, 0, 0.5], ["O", "4e", 0, 0, 0.264], ["O", "8h", 0.2548, 0.2548, 0]], "relaxed_in": "r²SCAN+U (U = 2.7 eV on Mo)", "starting_structure": "a calculated one from the Open Quantum Materials Database"}, "ground_state": {"method": "r²SCAN+U", "program": "dft", "energy_above_hull_meV_per_atom": 0, "magnetic_order": "antiferromagnetic"}, "notes_on_the_results": {"notes": ["The remaining notes are on the crystal's structure and ground state.", "The crystal's relaxation began in space group Fm-3m with 10 atoms in the primitive cell, and didn't keep that symmetry.", "Against the structure on which the magnetic orders were first compared, the lowest one's relaxation strains the crystal by up to 1.4% and shifts atoms by up to 0.05 Å."], "on_the_method": {"known_error": "We have no test on magnets or on bands as narrow as its holes', whose masses depend strongly on the functional and the U, and whose real carriers often hop as small polarons."}}, "run_times": {"this_property": ["r²SCAN+U single point with band energies, 6 runs (40 atoms, 128 k-points, spin-polarised): from 86 s (bands at 1 k-point) to 5.1 min (bands at 320 k-points) on 16 vCPUs (AMD EPYC), summing to 21 min.", "BoltzTraP2, band interpolation and Boltzmann transport (40 atoms, 10 bands, 579 irreducible k-points): 7 s on 4 vCPUs (AMD EPYC).", "Together these used 5.7 vCPU-hours."]}}